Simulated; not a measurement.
{"step": "WO(CH3)Cl3* → WOCl3* + CH3*", "face": "W(110)", "about": "Part of a network of reactions for the thermal atomic layer deposition of W on itself. The slab was cut from the crystal at rev-vdW-DF2's lattice (a = 3.172 Å), and is 6.7 Å thick, with its lowest 50% of atoms held. In rev-vdW-DF2's tests of this slab with Cl, CO and an adatom, a finer k-mesh than the energies' moved an energy of adsorption by up to 0.04 eV (2.1%), a wider cell (where the site was the same) by 0.010 eV (0.5%), and more held layers by 0.02 eV (0.8%), where the percentages are of those energies' mean size.", "method": "Plane-wave PAW DFT in our DFT code. rev-vdW-DF2 made the structures and vibrations, from starts that learned potentials proposed, and r²SCAN+rVV10, optB88-vdW and RPBE are single points on those structures. optB88-vdW is close kin to rev-vdW-DF2, so their agreement shows little, and RPBE has no dispersion, so it binds large fragments too weakly. A star marks what is adsorbed. Each fragment is alone in its cell on a clean face, where a film that grows is crowded and rough. Energies are electronic, with no zero-point energy unless they say so. The slab is W64, with its lowest 32 atoms held, in a cell of 1.14 nm² by 25 Å, with a dipole correction. Its k-mesh is 3×3 for structures and 3×3 for energies, which are extrapolated from a Gaussian smearing of 0.2 eV. Each energy had a search for lower electronic states. rev-vdW-DF2's also tested for a magnet, and the other methods have spin only where it found one. Wavenumbers are with the slab held still, so by the reduced mass the stretch of a bond to one of its atoms is too low, by up to about half where that atom is much the lighter. Reactants and products are each at their lowest found, and apart, from runs that aren't among those timed here. Atoms count as bonded within 1.22 times the sum of their covalent radii plus 0.1 Å, and hollows of different stacking aren't told apart.", "search": "The learned potential PET-MAD began 36 scans and 80 guesses with the bonds half made, and refined the lowest, which it also tried at 24 other places. Another learned potential climbed from 32 copies of the lowest tops. DFT tried 4 of the lowest paths, and a lower one may exist. Moves between sites and conformers are taken to be faster than the step. One calculator jumped between all these structures, which is the likely cause of any warning on its trajectory's energy.", "known_errors": ["Against 15 barriers of small molecules on Ru, Rh, Ir and NiAl, derived from measurements (three are those of functionals that match molecular beams, one of them RPBE), the mean absolute error was 0.41 eV (46% of the mean size) in rev-vdW-DF2, 0.50 (55%) in r²SCAN+rVV10, 0.35 (39%) in optB88-vdW and 0.16 (18%) in RPBE. On average rev-vdW-DF2 put the 7 from the gas 0.56 eV (77%) too low, the 5 splittings on the surface 0.29 eV (31%) too low and the 3 recombinations 0.28 eV (22%) too high. In rev-vdW-DF2, 29 differences between them of over 0.2 eV (0.87 on average) were 58% off, and 86% had the right sign. So rev-vdW-DF2 missed our pass mark (0.2 eV and 25%, with differences under 50% off and 85% right in sign). RPBE met it. Trends between faces are barely tested. No measured case had a halogen, a precursor or a large ligand, or was on Mo or a silicide.", "In all 26 whole reactions that were checked against tabulated enthalpies (of metal halides, carbonyls and RuO₄), all four methods put the way from the gaseous precursor to the film too far uphill, by a mean 1.6 to 1.9 eV a molecule (47% to 57% of the mean size). Their spread doesn't show this error, and how it's shared among the steps is unknown.", "A random 162 steps were searched again on PET-MAD alone, about three times as hard and from another seed. In rev-vdW-DF2 its top was over 0.1 eV lower (about 14% of a typical barrier) in 24, and that much higher in 11. Only 10 of the lower ones were converged saddles that lead to the products, and those were at most 0.5 eV lower.", "As a test of the program alone, VASP made r²SCAN+rVV10 single points on the same structures for 1099 steps of smaller fragments without spin. Its barriers differed from our DFT code's by a mean 0.004 eV (0.6% of their mean size), and by at most 0.03."], "outcome": "On the lowest proposed path DFT found no saddle, and its start relaxed straight to the products. The top is no stationary point: DFT relaxed it with its reacting coordinates held where PET-MAD's path was highest, and with springs on any other bond within the adsorbate that was about to part.", "top_above_the_reactants_eV": {"r²SCAN+rVV10": 0.11, "optB88-vdW": 0.23, "RPBE": 0.1}, "reaction_energy_eV": {"rev-vdW-DF2": -1.11, "r²SCAN+rVV10": -1.17, "optB88-vdW": -1.09, "RPBE": -1.31, "range": "0.22 eV, 19% of their mean size (0.08 eV without RPBE)", "signs": "agree"}, "rates": {"about": "By transition-state theory, at kT/h over the highest in free energy of the top and the two sides, with no tunnelling, diffusion or count of equivalent paths. Where two fragments meet, a constant is per site, and is to be multiplied by both coverages. The adsorbate's atoms vibrate harmonically on a rigid slab, with imaginary modes and those under 50 cm⁻¹ raised to that, which understates the entropy of what is loosely bound.", "°C": [200, 300, 400], "forward": {"rev-vdW-DF2_zero_point_change_to_the_top_eV": -0.07, "rev-vdW-DF2_prefactor_over_the_top_at_300_°C_per_s": "1.4e+13", "log10_rate_constant_per_s": {"rev-vdW-DF2": [12.0, 12.3, 12.4], "r²SCAN+rVV10": [12.7, 12.8, 12.9], "optB88-vdW": [11.4, 11.7, 12.0], "RPBE": [12.8, 12.9, 13.0], "range": [1.4, 1.2, 1.0], "range_without_RPBE": [1.3, 1.1, 0.9]}}, "backward": {"rev-vdW-DF2_zero_point_change_to_the_top_eV": -0.03, "rev-vdW-DF2_prefactor_over_the_top_at_300_°C_per_s": "1.2e+13", "log10_rate_constant_per_s": {"rev-vdW-DF2": [-0.3, 2.0, 3.7], "r²SCAN+rVV10": [-0.3, 2.1, 3.7], "optB88-vdW": [-0.7, 1.7, 3.4], "RPBE": [-1.6, 1.0, 2.8], "range": [1.3, 1.1, 0.9], "range_without_RPBE": [0.4, 0.4, 0.3]}}}, "in_rev-vdW-DF2": {"apart": {"WO(CH3)Cl3*": "W to 4 W; C to 1 W; H to 1 W; Cl to 1 W (×2); O to 3 W", "WOCl3*": "W to 4 W; Cl to 1 W (×2); O to 1 W", "CH3*": "C to 3 W"}, "along_the_path": {"top": {"eV_against_the_top_on_the_structures_mesh": 0.0, "parting_W1–C2_Å": 2.96, "bonded": "W to 3 W; C to 3 W; H to 1 W (×2); Cl to 1 W; Cl to 3 W; O to 1 W"}, "after": {"eV_against_the_top_on_the_structures_mesh": -1.91, "parting_W1–C2_Å": 4.09, "bonded": "W to 3 W; C to 3 W; Cl to 3 W (×2); O to 1 W"}}, "at_the_top": {"bonds_to_the_slab_Å": {"W1–W(s)": [2.6, 2.83, 2.85], "C2–W(s)": [2.27, 2.38, 2.56], "H4–W(s)": [2.1], "H5–W(s)": [2.07], "Cl6–W(s)": [2.59], "Cl7–W(s)": [2.57, 2.58, 2.88], "O9–W(s)": [2.05]}, "own_bonds_Å": {"C2–H3": 1.1, "C2–H4": 1.15, "C2–H5": 1.16, "W1–Cl6": 2.36, "W1–Cl7": 2.84, "W1–Cl8": 2.36, "W1–O9": 1.8}, "bader_charge_e": -1.74, "bader_charges_e": {"W1": 1.39, "C2": -0.58, "H3": 0.07, "H4": 0.02, "H5": -0.01, "Cl6": -0.53, "Cl7": -0.57, "Cl8": -0.55, "O9": -0.97}, "work_function_eV": {"clean": 5.02, "with_it": 5.04}, "d_band_centre_of_the_bonded_atoms_when_clean_eV": 0.0, "largest_move_of_a_slab_atom_Å": 0.14, "wavenumbers_cm-1": "10 48 64 74 99 105 129 134 143 177 196 223 235 308 326 408 425 438 543 722 726 1139 1364 1401 2356 2425 2872", "structure_Å": "W1 0.00 0.00 2.29; C2 2.91 0.20 1.76; H3 2.32 -0.08 2.66; H4 3.89 -0.33 2.06; H5 3.15 1.30 2.01; Cl6 -0.11 2.33 2.64; Cl7 0.69 -2.75 2.09; Cl8 0.90 -0.31 4.45; O9 -1.64 -0.73 2.16; W(s) -1.67 -0.79 0.11; W(s) 1.19 -0.73 0.11; W(s) 0.22 1.81 0.13; W(s) 3.95 -0.82 0.01; W(s) 2.98 1.81 0.01; W(s) -0.71 -3.39 0.01; W(s) 2.10 -3.41 0.04"}}, "notes": ["Another path has a saddle in rev-vdW-DF2, at +0.25 eV from this top.", "Past the top further bonds part, to give WOCl* + CH3* + 2 Cl*, so the path doesn't end at the equation's products, and any backward rate follows only from detailed balance."], "run_times": ["a search for a fragment's poses with the learned potential PET-MAD (73 atoms): 746 s on 16 vCPUs (Intel Xeon).", "a search for a step's saddles with the learned potential PET-MAD (73 atoms): 2,244 s on 16 vCPUs (AMD EPYC).", "rev-vdW-DF2 search for a saddle and its ends in our DFT code, with the learned potential PET-MAD choosing the steps, 2 runs (73 atoms): 3,834 to 7,303 s each on 16 vCPUs (Intel Xeon).", "rev-vdW-DF2 relaxation of a slab in our DFT code (64 atoms): 78 s on 16 vCPUs (Intel Xeon).", "rev-vdW-DF2 single point on a slab in our DFT code, with a search for lower electronic states, 3 runs (64 to 73 atoms): 122 to 978 s each on 16 vCPUs (AMD EPYC, Intel Xeon).", "r²SCAN+rVV10 single point on a slab in our DFT code, with a search for lower electronic states, 2 runs (64 to 73 atoms): 151 to 398 s each on 16 vCPUs (AMD EPYC).", "optB88-vdW single point on a slab in our DFT code, with a search for lower electronic states, 2 runs (64 to 73 atoms): 45 to 132 s each on 16 vCPUs (AMD EPYC, Intel Xeon).", "RPBE single point on a slab in our DFT code, with a search for lower electronic states, 2 runs (64 to 73 atoms): 29 to 269 s each on 16 vCPUs (AMD EPYC, Intel Xeon).", "searches for saddles and their ends with a learned potential, and not DFT (73 atoms): 13 s on one shared H100.", "rev-vdW-DF2 force constants of an adsorbate by finite differences in our DFT code, 2 runs (73 atoms): 541 to 1,192 s each on 16 vCPUs (AMD EPYC)."]}